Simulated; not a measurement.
{"material": "amorphous Hf₃₉Al₃₄Si₂₇ oxide", "family": "amorphous high-κ oxides", "design": {"base": "Hf", "second": "Al", "second_percent": 34, "third": "Si", "third_percent": 27, "fourth": null, "fourth_percent": 0, "nitrogen": 0}, "nominal_atomic_percent": {"Al": 12.01, "Hf": 13.78, "O": 64.66, "Si": 9.54}, "method": "One cell of this glass, which learned potentials quenched from the melt and DFT then relaxed. One cell's values scatter about the glass's. Springs kept the hot anions from pairing. So fast a quench leaves more disorder than a real glass has, and the composition may really crystallise or unmix. VASP then calculated the cells in r²SCAN+rVV10 at one k-point, without spin. A cell counts as relaxed if no force is over 0.15 eV/Å. A learned potential proposes how the ions follow a strain or a field, and directions in which it slides are pinned. That can leave one cell's modulus a fifth too high. The moduli are Voigt's averages, an upper bound. Neighbours are counted within 1.32 times the cation's usual distance to its three nearest anions, and their means are over the cations. The mean bond length averages each kind of bond's median. The formation energy is from the elements' crystals and molecules, whose runs had their own cutoff and k-meshes, with no correction. The electrons' responses are plain r²SCAN's. The spectrum is of independent electrons on a finer mesh, with the empty bands raised by HSE06's shift. Tauc's line is fitted where α is 30,000 to 200,000 per cm, and no gap is given where it ends well below the cells' lowest transitions. The index is at 633 nm, from ε∞ in a finite field, with that spectrum's dispersion.", "check_against_measurements": {"summary": "Against measurements on dense films and bulk glasses of oxides and oxynitrides, this method's mean error, and its root-mean-square error in a change, were: density 1% low and 5% (45 cases); Young's modulus 18% low and 21% (29 cases); index 1% high and 3% (34 cases); dielectric constant κ 3% low and 37% (76 cases); Tauc gap 13% low and 23% (31 cases, and 1 with no value). Over amorphous materials of all sorts, they were 1% high and 2% for 50 bond lengths, and 1% high and 13% for 53 coordination numbers. No formation energy or thermal conductivity was compared.", "properties": {"density": {"bar": "met", "least_change_taken_as_resolved": "12%"}, "Young's modulus": {"bar": "missed, with an error in a change of 21% (23% among films), against a bar of 11% and 64% for predicting no change", "least_change_taken_as_resolved": "26%"}, "refractive index": {"bar": "missed, with an error in a change of 4.1% among films, against a bar of 3.5% and 19% for predicting no change", "least_change_taken_as_resolved": "7%"}, "dielectric constant κ": {"bar": "missed, with an error in a change of 37% (45% among films), against a bar of 15% and 90% for predicting no change", "least_change_taken_as_resolved": "57%"}, "Tauc gap": {"bar": "missed, with an error in a change of 23%, against a bar of 9% and 39% for predicting no change", "least_change_taken_as_resolved": "26%"}, "mean bond length": {"bar": "missed, with an error in a change of 2.7% among films, against a bar of 2% and 22% for predicting no change", "least_change_taken_as_resolved": "4%"}, "mean coordination number": {"bar": "missed, with an error in a change of 13% (15% among films), against a bar of 10% and 69% for predicting no change", "least_change_taken_as_resolved": "17%"}}}, "atoms_in_the_cell": {"Al": 12, "Hf": 14, "O": 66, "Si": 10}, "density_g_per_cm3": 5.563, "youngs_modulus_gpa": 134.334, "mean_coordination": 5.111, "mean_bond_length_angstrom": 1.915, "formation_energy_ev_per_atom": -3.344, "static_dielectric_constant": 9.826, "refractive_index": 1.799, "tauc_gap_ev": 6.118, "bulk_modulus_gpa": 106.405, "shear_modulus_gpa": 52.084, "electronic_dielectric_constant": 3.17, "hse06_gap_between_levels_at_gamma_ev": 5.599, "failures": [], "structure_from_the_learned_potential": {"cubic_cell_side_angstrom": 10.763, "positions_angstrom": {"Al": [[8.707, 4.334, 10.5], [9.663, 2.977, 5.568], [1.152, 0.43, 5.826], [1.75, 3.103, 6.043], [7.439, 2.103, 7.41], [6.593, 7.133, 8.157], [9.154, 7.121, 9.589], [6.549, 6.405, 0.458], [8.715, 0.066, 6.077], [5.617, 4.257, 7.73], [3.898, 7.36, 6.959], [4.433, 1.67, 5.535]], "Hf": [[1.071, 8.502, 0.6], [5.008, 6.823, 3.05], [5.656, 9.817, 5.969], [2.975, 5.613, 0.802], [8.923, 5.518, 7.148], [0.903, 8.293, 7.934], [3.424, 10.546, 2.863], [1.01, 5.939, 5.115], [0.096, 9.523, 3.528], [5.493, 3.025, 10.532], [4.634, 8.747, 10.738], [8.026, 8.447, 1.922], [2.947, 3.456, 2.869], [8.567, 5.123, 3.506]], "O": [[6.574, 1.96, 1.003], [7.214, 3.824, 4.125], [5.48, 3.274, 6.194], [5.347, 5.535, 4.553], [4.805, 0.218, 4.493], [6.324, 8.241, 4.316], [3.905, 3.64, 0.995], [6.99, 4.692, 10.757], [2.677, 1.56, 2.738], [0.033, 0.737, 3.274], [8.873, 1.005, 7.87], [8.27, 6.461, 5.238], [10.068, 8.87, 1.629], [5.17, 1.258, 9.746], [8.824, 1.417, 4.816], [9.824, 3.308, 3.743], [1.123, 7.872, 4.307], [4.616, 2.953, 4.032], [1.679, 9.614, 2.13], [5.605, 8.006, 7.052], [4.267, 5.663, 7.543], [3.709, 8.397, 3.5], [6.617, 3.034, 8.622], [1.991, 10.061, 4.614], [1.677, 9.685, 9.851], [4.97, 5.971, 1.156], [9.356, 5.398, 9.204], [2.825, 6.853, 5.553], [7.358, 6.344, 2.536], [3.023, 7.701, 0.453], [0.187, 1.012, 9.497], [8.33, 7.465, 8.09], [1.228, 10.341, 7.468], [6.874, 5.492, 7.533], [0.317, 2.069, 6.127], [9.171, 2.828, 9.864], [6.986, 0.704, 6.378], [8.466, 0.429, 10.437], [6.025, 8.112, 1.423], [10.258, 4.685, 5.808], [10.583, 5.805, 3.346], [4.676, 0.644, 7.086], [5.874, 7.256, 9.737], [10.339, 10.191, 5.562], [7.494, 10.321, 1.896], [4.269, 3.708, 8.851], [8.855, 1.771, 1.946], [8.419, 3.443, 6.738], [7.826, 9.22, 6.021], [2.777, 1.145, 8.855], [9.465, 4.803, 1.347], [4.446, 9.705, 9.006], [2.621, 7.625, 8.15], [0.061, 6.876, 6.792], [2.417, 5.333, 9.675], [3.238, 5.694, 2.866], [8.931, 8.488, 3.795], [8.208, 7.266, 0.253], [4.328, 10.247, 1.187], [3.686, 8.977, 6.028], [0.886, 6.491, 1.026], [1.37, 4.176, 1.682], [1.88, 4.11, 4.602], [2.685, 1.66, 5.779], [10.647, 7.976, 9.622], [2.04, 4.243, 7.297]], "Si": [[7.775, 0.917, 1.093], [1.475, 0.243, 8.971], [4.288, 0.515, 8.676], [5.711, 3.987, 4.682], [9.566, 1.74, 3.362], [0.198, 5.268, 1.831], [3.113, 4.774, 8.37], [7.827, 8.024, 4.915], [9.372, 1.325, 9.42], [2.683, 8.427, 4.8]]}}, "structure_relaxed_by_dft": {"cubic_cell_side_angstrom": 10.748, "positions_angstrom": {"Al": [[8.687, 4.326, 10.483], [9.646, 2.973, 5.562], [1.152, 0.43, 5.81], [1.739, 3.097, 6.029], [7.416, 2.106, 7.397], [6.594, 7.123, 8.14], [9.153, 7.109, 9.577], [6.541, 6.403, 0.47], [8.707, 0.064, 6.079], [5.609, 4.261, 7.729], [3.9, 7.364, 6.954], [4.42, 1.662, 5.516]], "Hf": [[1.063, 8.493, 0.595], [4.996, 6.816, 3.045], [5.656, 9.81, 5.951], [2.954, 5.615, 0.807], [8.926, 5.509, 7.134], [0.898, 8.301, 7.91], [3.426, 10.512, 2.839], [1.022, 5.925, 5.105], [0.09, 9.497, 3.524], [5.489, 3.032, 10.52], [4.625, 8.714, 10.703], [8.013, 8.441, 1.922], [2.944, 3.435, 2.856], [8.542, 5.107, 3.49]], "O": [[6.569, 1.972, 1.019], [7.202, 3.804, 4.121], [5.476, 3.273, 6.196], [5.336, 5.53, 4.556], [4.801, 0.215, 4.473], [6.319, 8.226, 4.298], [3.908, 3.649, 1.005], [6.972, 4.693, 10.74], [2.67, 1.545, 2.722], [0.054, 0.734, 3.296], [8.848, 0.993, 7.863], [8.262, 6.442, 5.23], [10.047, 8.866, 1.624], [5.193, 1.253, 9.731], [8.816, 1.406, 4.81], [9.803, 3.306, 3.738], [1.13, 7.849, 4.283], [4.607, 2.945, 4.035], [1.677, 9.592, 2.132], [5.61, 7.995, 7.031], [4.265, 5.665, 7.544], [3.71, 8.391, 3.487], [6.608, 3.038, 8.617], [1.986, 10.039, 4.611], [1.673, 9.685, 9.839], [4.95, 5.981, 1.148], [9.353, 5.385, 9.194], [2.832, 6.843, 5.547], [7.322, 6.331, 2.523], [3.003, 7.692, 0.456], [0.182, 1.021, 9.482], [8.331, 7.455, 8.077], [1.24, 10.35, 7.457], [6.874, 5.484, 7.522], [0.309, 2.059, 6.121], [9.133, 2.813, 9.863], [6.97, 0.707, 6.359], [8.439, 0.407, 10.429], [6.022, 8.111, 1.406], [10.265, 4.667, 5.809], [10.557, 5.791, 3.352], [4.664, 0.651, 7.068], [5.868, 7.237, 9.717], [10.327, 10.156, 5.568], [7.48, 10.318, 1.936], [4.259, 3.711, 8.851], [8.874, 1.761, 1.927], [8.407, 3.44, 6.732], [7.818, 9.205, 6.017], [2.787, 1.161, 8.861], [9.437, 4.788, 1.352], [4.444, 9.687, 8.978], [2.612, 7.624, 8.136], [0.062, 6.874, 6.774], [2.399, 5.334, 9.665], [3.222, 5.698, 2.872], [8.923, 8.464, 3.794], [8.203, 7.256, 0.253], [4.324, 10.226, 1.16], [3.688, 8.971, 6.02], [0.861, 6.484, 1.031], [1.368, 4.173, 1.688], [1.877, 4.097, 4.584], [2.673, 1.654, 5.759], [10.644, 7.96, 9.6], [2.043, 4.248, 7.271]], "Si": [[7.761, 0.915, 1.105], [1.48, 0.263, 8.962], [4.296, 0.518, 8.663], [5.701, 3.981, 4.687], [9.562, 1.733, 3.355], [0.186, 5.256, 1.834], [3.101, 4.775, 8.363], [7.819, 8.004, 4.914], [9.347, 1.314, 9.414], [2.682, 8.414, 4.791]]}}, "run_times": ["melt and quench on the learned potential PET-MAD-S 1.6 (with VASP's single points, to correct its pressure), 6 runs (99 to 102 atoms): 6,218 to 6,604 s each on 4 vCPUs (AMD EPYC).", "r²SCAN+rVV10 relaxation in VASP, 6 runs (99 to 102 atoms): 221 to 471 s each on 16 vCPUs (AMD EPYC, Intel Xeon).", "r²SCAN response to a field in VASP, 4 runs (99 to 102 atoms): 772 to 1,928 s each on 16 vCPUs (AMD EPYC, Intel Xeon).", "r²SCAN+rVV10 force constants in VASP, 4 runs (99 to 102 atoms): 394 to 678 s each on 16 vCPUs (AMD EPYC, Intel Xeon).", "r²SCAN+rVV10 elastic constants in VASP, 6 runs (99 to 102 atoms): 694 to 1,423 s each on 16 vCPUs (AMD EPYC, Intel Xeon).", "HSE06 levels in VASP, 4 runs (99 to 102 atoms): 141 to 154 s each on 16 vCPUs (AMD EPYC, Intel Xeon).", "r²SCAN optical spectrum in VASP, 4 runs (99 to 102 atoms): 380 to 671 s each on 16 vCPUs (AMD EPYC, Intel Xeon).", "r²SCAN response to a field in VASP (again, by damped steps, as the Born charges had missed their sum rule) (99 atoms): 1,523 s on 16 vCPUs (AMD EPYC)."]}